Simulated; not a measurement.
{"material": "amorphous Ge₃₀As₆Te₆₄", "nominal_atomic_percent": {"As": 6.0, "Ge": 30.0, "Te": 64.0}, "how_its_cells_were_made": "A learned potential (a NEP) cooled 6 melts of about 100 atoms (starting temperature 1200 K) at 0.7 K/ps, under 0.3 GPa, and another, PET-MAD, annealed them. VASP, in r²SCAN+rVV10 without spin, then relaxed each glass's atoms and volume at 0 K. The melts were cooled under a load, which was chosen to bring six trial glasses near their measured densities. So fast a quench leaves more disorder than a real glass has, and the composition may really crystallise or unmix.", "cell": "Number 5 of 6. One cell's values scatter about the glass's.", "atoms_in_the_cell": {"As": 6, "Ge": 30, "Te": 64}, "structure": {"method": "A learned potential's quench, last relaxed in r²SCAN+rVV10 by our DFT code.", "cubic_cell_side_angstrom": 14.841, "positions_angstrom": {"As": [[4.12, 8.69, 14.26], [13.88, 0.78, 5.6], [5.75, 7.8, 3.36], [8.74, 4.66, 11.85], [1.38, 1.27, 4.95], [8.31, 6.55, 10.22]], "Ge": [[13.0, 14.73, 0.3], [4.24, 9.49, 4.38], [9.51, 5.83, 13.9], [14.41, 4.51, 7.1], [10.2, 12.79, 10.31], [1.54, 12.1, 9.58], [3.21, 11.14, 2.87], [6.59, 8.23, 14.01], [8.91, 13.67, 0.69], [2.11, 0.16, 7.04], [7.62, 0.54, 12.07], [1.02, 7.32, 12.67], [2.92, 8.09, 10.74], [12.58, 12.53, 13.95], [10.91, 2.21, 13.46], [10.87, 6.69, 6.06], [1.48, 6.37, 3.47], [7.53, 2.3, 5.99], [2.87, 4.07, 10.51], [5.87, 6.13, 9.95], [13.53, 4.94, 14.22], [6.03, 13.32, 4.86], [8.52, 9.73, 4.39], [12.79, 8.54, 2.98], [9.67, 9.94, 7.86], [0.71, 13.1, 11.75], [10.04, 9.33, 0.6], [4.64, 14.06, 11.5], [10.73, 2.38, 5.18], [3.48, 6.58, 6.97]], "Te": [[13.97, 13.49, 3.93], [7.6, 10.28, 0.52], [0.32, 14.64, 1.77], [13.57, 7.73, 14.62], [10.13, 14.63, 4.63], [5.64, 6.11, 5.37], [0.63, 10.63, 2.78], [3.76, 13.58, 3.39], [0.97, 9.54, 9.15], [5.85, 10.82, 5.95], [4.7, 14.53, 7.3], [10.91, 3.07, 7.68], [7.75, 2.37, 13.99], [1.69, 1.45, 9.26], [12.41, 12.72, 8.97], [13.36, 14.45, 11.15], [7.75, 8.68, 11.69], [12.58, 8.88, 5.66], [14.18, 8.9, 11.28], [8.47, 7.95, 6.7], [4.33, 11.09, 0.53], [5.65, 1.41, 10.6], [11.67, 11.28, 1.32], [8.15, 11.68, 9.1], [7.96, 3.61, 8.24], [9.8, 0.52, 10.61], [0.24, 4.97, 11.53], [11.65, 6.4, 8.61], [8.73, 3.63, 4.09], [13.02, 2.71, 4.02], [10.62, 11.13, 5.7], [11.21, 4.0, 11.34], [0.17, 11.59, 13.78], [1.28, 8.29, 1.43], [5.06, 4.21, 8.35], [11.6, 9.09, 9.4], [4.51, 5.87, 12.14], [4.04, 2.2, 0.93], [13.94, 2.31, 8.62], [4.26, 6.49, 1.58], [1.36, 5.78, 8.92], [2.52, 14.62, 12.87], [13.76, 1.72, 13.44], [0.81, 12.74, 7.15], [8.05, 12.54, 3.02], [4.84, 3.96, 3.06], [11.06, 4.28, 0.53], [7.34, 6.1, 0.48], [2.38, 4.01, 14.51], [10.16, 7.78, 2.71], [2.18, 8.52, 5.62], [7.17, 0.78, 1.35], [5.1, 1.88, 5.24], [0.34, 4.4, 1.52], [10.93, 7.98, 13.24], [4.79, 8.23, 8.7], [3.86, 10.24, 12.03], [13.7, 6.33, 4.31], [8.41, 14.79, 6.79], [4.2, 12.31, 9.49], [10.46, 11.69, 12.66], [1.76, 3.75, 5.69], [6.67, 13.07, 12.84], [10.84, 0.6, 1.57]]}}, "density": {"method": "The volume that VASP's r²SCAN+rVV10 gave after the learned potential's quench.", "known_error": "It was about 4% under the measured density in 32 chalcogenide glasses and films.", "g_per_cm3": 5.48}, "thermal_conductivity": {"method": "Calculated by the harmonic theory of Allen and Feldman, in r²SCAN+rVV10 without spin, by our plane-wave PAW DFT code. That relaxed the cell's atoms again at its volume, to 0.003 eV/Å, and found its force constants by perturbation theory, at 300 eV and Γ. They were interpolated to 4×4×4 wavevectors. The long-ranged forces of the Born charges are left out in this cell, where the filled and empty levels at that k-point, which may be a defect's, lie within 0.5 eV, and the levels there are smeared by 0.05 eV. A mode's diffusivity sums its couplings to the others by the heat flux, and we gave that sum's delta function a Gaussian's standard deviation of 0.29 meV, which is four spacings of the lower half of the modes. The modes have Bose–Einstein statistics, and the structure is frozen at every temperature. Anharmonicity, the long free paths of sound waves, any electrons' heat and a film's interfaces are left out.", "known_error": "It usually reads low, and it failed its check on changes. For about 35 chalcogenide glasses and films at room temperature, it gave a median of about 0.75 of the measured value, and 0.6 to 1.15 for eight in ten. Most bulk selenides read about 0.7, as did Ge₂Sb₂Te₅, the best-measured film, while one laboratory's films and two Te-rich glasses mostly read high. It followed the changes among bulk Ge–Ga–Se glasses, but among like tellurides it did worse than assuming none. Other temperatures are unchecked, and many such glasses soften or crystallise below 600 K.", "cautions": ["Some of these results are doubtful; see the notes after them."], "at_300_k_w_per_m_k": 0.152, "along_x_y_and_z_at_300_k_w_per_m_k": [0.169, 0.14, 0.146], "by_temperature_w_per_m_k": {"100 K": 0.143, "150 K": 0.148, "200 K": 0.15, "250 K": 0.151, "300 K": 0.152, "400 K": 0.152, "500 K": 0.152, "600 K": 0.153}, "notes_on_the_results": {"cautions": ["In this cell, some interpolated modes away from Γ are imaginary, and are left out."]}}, "run_times": ["r²SCAN+rVV10 relaxation, perturbation theory and Allen–Feldman sums in our DFT code (100 atoms): 3,221 s on 16 vCPUs (AMD EPYC)."]}